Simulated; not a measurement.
{"formula": "SrPbGa4O8", "space_group": "Imm2", "property": "effective masses", "method": {"name": "r²SCAN without spin–orbit coupling or phonons, as the bare bands' conductivity masses, averaged over each edge's carriers at 300 K", "program": "The DFT code and BoltzTraP2 26.3.1"}, "notes": ["A carrier's mass is the harmonic mean over directions.", "The distance to the next band is the least at one k-point, among the states within 0.1 eV of the edge.", "Spin–orbit coupling on its heavy atoms can change the masses markedly.", "Coordinates of k are in the reciprocal axes of the conventional cell.", "The remaining notes are on the crystal's structure and ground state.", "The gap in r²SCAN is typically 20 to 30% too narrow, by our tests.", "With spin–orbit coupling a gap in r²SCAN is usually too narrow, so it needn't be nearer the real one than the gap without."], "caution": "Some of these results are doubtful; see the notes after them.", "values": {"electron_mass_mₑ": 1.1, "electron_masses_by_direction_mₑ": {"along b": 0.81, "along c": 1.1, "along a": 1.6}, "electron_density_of_states_mass_mₑ": 1.6, "effective_density_of_conduction_states_at_300_K_per_cm3": 5.2e+19, "conduction_bottom_at": "zone-boundary point k = (0.5, 0.5, 0)", "distance_to_the_next_conduction_band_eV": 1.01, "hole_mass_mₑ": 4.2, "hole_masses_by_direction_mₑ": {"along b": 2.0, "along a": 7.3, "along c": 13}, "hole_density_of_states_mass_mₑ": 9.2, "effective_density_of_valence_states_at_300_K_per_cm3": 7e+20, "valence_top_at": "zone-boundary point k = (0.5, 0.5, 0)", "distance_to_the_next_valence_band_eV": 0.06}, "structure": {"cell": {"a": 8.288, "b": 9.277, "c": 5.232}, "sites": [["Sr", "2a", 0, 0, 0], ["Pb", "2b", 0, 0.5, 0.5016], ["Ga", "8e", 0.2106, 0.167, 0.522], ["O", "4c", 0.3045, 0, 0.6549], ["O", "4d", 0, 0.1689, 0.6268], ["O", "8e", 0.2145, 0.1672, 0.1712]], "relaxed_in": "r²SCAN", "starting_structure": "a calculated one, made by putting other elements into a structure from the Materials Project or the Crystallography Open Database and relaxing it with the learned potential PET-OMat"}, "ground_state": {"method": "r²SCAN", "program": "dft", "energy_above_hull_meV_per_atom": 29, "magnetic_order": "none"}, "notes_on_the_results": {"on_the_method": {"known_error": "We have no test on bands as narrow as its holes', whose masses depend strongly on the functional, and whose real carriers often hop as small polarons."}}, "run_times": {"this_property": ["r²SCAN single point with band energies (14 atoms, 45 k-points, bands at 54 k-points): 42 s on 4 vCPUs (Intel Xeon).", "r²SCAN single point with band energies, 4 runs (14 atoms, 45 k-points): from 19 s (bands at 202 k-points) to 35 s (bands at 271 k-points) on 16 vCPUs, summing to 1.8 min.", "BoltzTraP2, band interpolation and Boltzmann transport (14 atoms, 6 bands, 495 irreducible k-points): 7 s on 4 vCPUs (AMD EPYC).", "Together these used 32 vCPU-minutes."]}}